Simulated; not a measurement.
{"formula": "CrPt6In", "space_group": "P4/mmm", "property": "magnetic moments under pressure", "method": {"name": "r²SCAN, from cells of slightly less and more volume with the shape and atoms relaxed, at 0 K", "program": "dft", "known_error": "In our tests of r²SCAN on three strongly magnetic metals, the net moment's fall with pressure was within 12% of the measured one in two of them, but three times too small in YFe₂, and in 29 crystals whose d ln m/d ln V was 1 or more, another meta-GGA found no magnetic order in half, and typically differed by a factor of two in the rest."}, "notes": ["The values leave out spin–orbit coupling.", "The remaining notes are on the crystal's structure and ground state.", "r²SCAN puts the magnetic metals Cr, Fe and Co too low in energy beside many of their compounds, so one that has been made can seem unstable, most of all where that element is among its competing phases.", "r²SCAN can give a metal moments that are too large, or that the real one lacks, and can choose the wrong order."], "caution": "Some of these results are doubtful; see the notes after them.", "structure": {"cell": {"a": 3.956, "c": 7.922}, "sites": [["Cr", "1a", 0, 0, 0], ["Pt", "1c", 0.5, 0.5, 0], ["Pt", "1d", 0.5, 0.5, 0.5], ["Pt", "4i", 0, 0.5, 0.2394], ["In", "1b", 0, 0, 0.5]], "relaxed_in": "r²SCAN", "starting_structure": "a calculated one from the Alexandria database"}, "values": {"log_moment_slope_with_log_volume": 0.96, "hydrostatic_bulk_modulus_GPa": 227}, "ground_state": {"method": "r²SCAN", "program": "dft", "energy_above_hull_meV_per_atom": 7, "magnetic_order": "ferromagnetic"}, "notes_on_the_results": {"notes": ["With 2% less and more volume (steps of 0.02 in ln V), and the shape and atoms relaxed, in the same magnetic order, the pressure changes by +4.78 and −4.30 GPa, which is a bulk modulus of 227 GPa. Each 1% of volume changes a by 0.32% and c by 0.35%.", "The integral of the spin density's size, which is 0.46 μB per atom, changes by −1.85% when squeezed and by +2.01% when stretched, so d ln m/d ln V is 0.96. The net moment changes by −0.012 and +0.004 μB per formula unit.", "Its elastic constants didn't settle whether the structure is mechanically stable, and these results are for it with its symmetry kept."]}, "run_times": {"this_property": ["r²SCAN relaxation in a fixed cell, 7 runs (8 atoms, 810 k-points, spin-polarised): from 12 s to 35 s (both of those: 3 steps) on 16 vCPUs, summing to 2.4 min."]}}